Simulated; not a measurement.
{"formula": "Sr3Ga3SbSi2O14", "space_group": "P321", "property": "point defect", "of": {"defect": "Al on Si's site"}, "method": {"name": "r²SCAN supercell at one k-point, searched from several starting structures in PBEsol, corrected for its size, and set against HSE06's band edges", "program": "VASP 6.6.1, with our DFT code for the band edges and the permittivity, and pydefect 0.10.1 for the correction", "known_error": "Twenty-four acceptors' levels were 0.26 eV from measured ones on average, and mostly too deep; formation energies were 0.5 eV off for Schottky and Frenkel pairs, nearly all in halides, and a like calculation of neutral oxygen vacancies was 0.8 eV off."}, "notes": ["Charges from +3 to −1 were calculated, in a supercell of 69 atoms whose images lie 9.7 Å apart. There, at one mean-value k-point, away from Γ, VASP relaxed 16 defect structures with PBEsol, and then, with r²SCAN, the best at each charge that the defect held. A relaxation stops, often at its first step in the second functional, once it is predicted to gain under 4 meV more in the first or 8 meV in the second, and that gain is counted. One that runs out of steps may have up to 50 meV left. The size correction (after Kumagai and Oba) uses a static permittivity of 10.7 to 16.2 by axis.", "The remaining notes are on the crystal's structure and ground state.", "The gap in r²SCAN is typically 20 to 30% too narrow, by our tests."], "caution": "Some of these results are doubtful; see the notes after them.", "structure": {"cell": {"a": 8.286, "c": 5.091}, "sites": [["Sr", "3e", 0.4324, 0, 0], ["Ga", "3f", 0.7493, 0, 0.5], ["Sb", "1a", 0, 0, 0], ["Si", "2d", "1/3", "2/3", 0.4674], ["O", "2d", "1/3", "2/3", 0.7812], ["O", "6g", 0.094, 0.2223, 0.7711], ["O", "6g", 0.1681, 0.6952, 0.3348]], "relaxed_in": "r²SCAN", "starting_structure": "a calculated one from the Materials Cloud three-dimensional crystals database, as copied in the data set Massive Atomic Diversity"}, "values": {"host_band_gap_eV": 5.51, "stable_charges": [1, 0, -1], "transition_levels": [{"charges": "+1/0", "above_valence_band_eV": 0.59, "below_conduction_band_eV": 4.92}, {"charges": "0/-1", "above_valence_band_eV": 1.47, "below_conduction_band_eV": 4.04}], "formation_energy_with_fermi_level_at_valence_band_top_eV": {"+2": 1.4, "+1": 1.08, "0": 1.67, "-1": 3.14}, "formation_energy_with_fermi_level_in_mid_gap_eV": 0.38, "growth_for_these_energies": {"favours_the_defect": "most", "chemical_potentials_from_elements_at_0_K_eV": {"Al": -6.73, "Si": -7.95}, "in_equilibrium_with": ["O₂ gas at 1000 K and 1 bar", "solid SrGa₂O₄ from the Materials Project", "solid SrGa₃Al₉O₁₉ (structure by analogy)", "solid Sr₂AlSbO₆ from the Materials Project", "solid SrGaSbO₅ from Alexandria"]}, "unpaired_electrons": {"+1": 0, "0": 1, "-1": 0}, "capture_of_a_carrier": {"charge_before": 0, "captures": "electron", "zero_phonon_line_eV": 4.04, "relaxation_energy_eV": 1.35, "mean_phonon_energy_meV": 53, "huang_rhys_factor": 25.5, "classical_barrier_to_nonradiative_capture_eV": 1.34, "emission_peak_if_radiative_eV": 2.69, "emission_width_at_300_K_eV": 0.72}}, "ground_state": {"method": "r²SCAN", "program": "our DFT code", "energy_above_hull_meV_per_atom": 0, "magnetic_order": "none"}, "notes_on_the_results": {"notes": ["Aligned by the mean electrostatic potential, HSE06's valence-band top lies 0.83 eV below r²SCAN's, and its conduction-band bottom 0.33 eV above r²SCAN's, whose gap is 4.35 eV with the supercell's settings. These values leave out spin–orbit coupling, which hardly changes the ground state's gap. Unless it is said below, a deep level stays put while those edges move, so its depth changes by that edge's shift.", "At a charge of −1, it has 4 O at 1.72 to 1.76 Å, where Si had 4 O at 1.60 to 1.65 Å. At a charge of 0, with one unpaired electron and 73% of the atoms' spin on one O, it has 4 O at 1.73 to 1.78 Å, where Si had 4 O at 1.60 to 1.65 Å. At a charge of +1, it has 4 O at 1.68 to 1.79 Å, where Si had 4 O at 1.60 to 1.65 Å, and lies 0.3 Å off the site, and one O atom has moved 0.8 Å off its site, and two O have formed a bond of 1.55 Å.", "At a charge of 0 the defect can capture an electron from the conduction-band bottom, which frees 4.04 eV. The atoms then move, by 4.3 amu^½ Å in mass-weighted distance, and give 1.35 eV to phonons, so the emission peaks at 2.69 eV. Of that relaxation, 0.47 eV is the correction for the cell's size, mostly for the ions' polarisation beyond it. The motion and its forces are only those within the cell. By the forces that set off that motion, the phonons' mean energy is 53 meV, and so the Huang–Rhys factor is 25. That makes the band 0.63 eV wide at half its height in the cold, and 0.72 eV at 300 K. The two states' parabolas cross 1.3 eV up, which is the classical barrier to capture without light. Any error in HSE06's gap passes into these energies. Stiff modes rule the phonons' mean energy, so the Huang–Rhys factor is a lower bound. The electron is taken from its band's edge, though by this method it first traps itself in this crystal, by 0.32 eV, which would lower the zero-phonon line by as much. In our tests in GaN, this method's emission peaks were 0.15 to 0.9 eV too low.", "O₂ is taken as no richer than at 1000 K and 1 bar, and all else is at 0 K. With the Fermi level less than 2.37 eV below the conduction-band bottom its energy is below zero, so it would form until it had pushed the Fermi level back.", "At a charge of +2, where it isn't stable, the last carriers may be the band's own, which only so small a cell holds near the defect. The level (+1/0) lies inside r²SCAN's own valence band, and would leave the gap if it moved with that edge to HSE06's. By this method, the last hole at a charge of +1 is bound hardly more deeply, if at all, than one that traps itself in the perfect crystal, which gains 1.07 eV with its self-interaction avoided. So it may belong or pass to the host, and that charge may not be stable. This Al has no valence electron left to give once the defect's charge is −1, so at +1 the further holes are on the host's atoms. Only the nearest neighbours are listed, so longer bonds may be left out. HSE06 often makes so wide a gap too narrow, by a few tenths of an eV or, in the widest, by over 2 eV, so levels may lie further from one edge or both than is given, and one just inside the true gap may be missed. The edges' error also passes into the formation energies of charged states, and of those with a shallow or localised carrier."]}, "run_times": {"this_property": ["Our DFT code, r²SCAN single point (23 atoms, 36 k-points): 17 s on 4 vCPUs (AMD EPYC).", "Our DFT code, HSE06 single point with band energies (23 atoms, 36 k-points, bands at 2 k-points): 90 s on 16 vCPUs (AMD EPYC).", "Our DFT code, r²SCAN single point with band energies (23 atoms, 72 k-points, bands at 4 k-points): 17 s on 4 vCPUs (AMD EPYC).", "Our DFT code, r²SCAN DFPT Γ-point phonons, permittivity and Born charges with their ground state (23 atoms, 36 k-points, further k-points of its own for the field's response): 61 s on 16 vCPUs (AMD EPYC).", "pydefect, finite-size charge corrections, 18 runs: 2 s each on 4 vCPUs (Intel Xeon), summing to 36 s.", "Its runs, timed or not, include those on the perfect crystal, and any on an element, but not those behind its hull of competing phases."]}}